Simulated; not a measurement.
{"formula": "BaAl2O4", "space_group": "P6_322", "property": "Raman spectrum", "method": {"name": "harmonic modes at Γ, from force constants, Born charges and Raman tensors by perturbation theory in r²SCAN, with Placzek's formula for a powder's areas at 532 nm and 300 K, off resonance", "program": "The DFT code, with our own scripts for the modes, their symmetries and their areas", "known_error": "In our tests on 40 insulators, half of 110 measured Raman lines were met within 1.4%, and nine in ten within 7%; the line of largest area was the one that is measured strongest in 8 of 10 crystals (whose spectra we took from memory), and no efficiency was set against a measured one."}, "notes": ["Strongest means of largest area. Widths aren't calculated, and a narrow line may stand taller.", "Only a few kinds of bond are examined in naming a mode's motion, so it may also stretch others.", "The remaining notes are on the crystal's structure and ground state.", "The gap in r²SCAN is typically 20 to 30% too narrow, by our tests."], "caution": "Some of these results are doubtful; see the notes after them.", "structure": {"cell": {"a": 5.204, "c": 8.895}, "sites": [["Ba", "2b", 0, 0, 0.25], ["Al", "4f", "1/3", "2/3", 0.0541], ["O", "2c", "1/3", "2/3", 0.25], ["O", "6g", 0.6464, 0, 0]], "relaxed_in": "r²SCAN", "starting_structure": "a calculated one from the Materials Project"}, "values": {"lines_allowed_by_symmetry": 15, "strongest_line_cm-1": 62, "strongest_line_percent_of_area": 25, "strongest_line_efficiency_1e-9_per_cm_per_sr": 28, "total_efficiency_1e-9_per_cm_per_sr": 110, "lines": [{"frequency_cm-1": 62, "symmetry": "E1", "area_percent_of_strongest": 100, "kinetic_energy_and_motion": "O 91%"}, {"frequency_cm-1": 76, "symmetry": "E2", "area_percent_of_strongest": 27, "kinetic_energy_and_motion": "O 74%, Al 25%"}, {"frequency_cm-1": 80, "symmetry": "E2", "area_percent_of_strongest": 98, "kinetic_energy_and_motion": "Ba 98%"}, {"frequency_cm-1": 129, "symmetry": "E1", "area_percent_of_strongest": 8, "kinetic_energy_and_motion": "O 42%, Ba 39%, Al 19%"}, {"frequency_cm-1": 221, "symmetry": "E2", "area_percent_of_strongest": 59, "kinetic_energy_and_motion": "O 80%, Al 20%"}, {"frequency_cm-1": 278, "symmetry": "E2", "area_percent_of_strongest": 5, "kinetic_energy_and_motion": "O 87%"}, {"frequency_cm-1": 354, "symmetry": "E1", "area_percent_of_strongest": 3, "kinetic_energy_and_motion": "O 94%"}, {"frequency_cm-1": 413, "symmetry": "A1", "area_percent_of_strongest": 91, "kinetic_energy_and_motion": "O 89%"}, {"frequency_cm-1": 415, "symmetry": "E1", "area_percent_of_strongest": 2, "kinetic_energy_and_motion": "Al 51%, O 48%"}, {"frequency_cm-1": 429, "symmetry": "E2", "area_percent_of_strongest": "<1", "kinetic_energy_and_motion": "O 59%, Al 41%"}, {"frequency_cm-1": 577, "symmetry": "A1", "area_percent_of_strongest": 8, "kinetic_energy_and_motion": "Al 89%; stretches Al–O"}, {"frequency_cm-1": 639, "symmetry": "E1", "area_percent_of_strongest": "<1", "kinetic_energy_and_motion": "Al 73%, O 27%; stretches Al–O"}, {"frequency_cm-1": 643, "symmetry": "E2", "area_percent_of_strongest": "<1", "kinetic_energy_and_motion": "Al 73%, O 27%; stretches Al–O"}, {"frequency_cm-1": 842, "symmetry": "E2", "area_percent_of_strongest": 6, "kinetic_energy_and_motion": "O 72%, Al 28%; stretches Al–O"}, {"frequency_cm-1": 842, "symmetry": "E1", "area_percent_of_strongest": 1, "kinetic_energy_and_motion": "O 72%, Al 28%; stretches Al–O"}], "optical_modes_by_where_symmetry_allows_them": {"Raman": "2A1 + 7E2", "infrared": "4A2", "Raman and infrared": "6E1", "neither Raman nor infrared": "4B1 + 3B2"}, "mean_electronic_permittivity": 2.86}, "ground_state": {"method": "r²SCAN", "program": "dft", "energy_above_hull_meV_per_atom": 0, "magnetic_order": "none"}, "notes_on_the_results": {"notes": ["The line at 80 cm⁻¹ is 98% as strong as the strongest, so a small error could make them change places.", "For the three strongest lines, the sites with at least 15% of the kinetic energy are: O1 (49%) and O2 (42%) in the E1 line at 62 cm⁻¹; Ba (98%) in the E2 line at 80 cm⁻¹; O2 (89%) in the A1 line at 413 cm⁻¹. An element's sites are numbered in the structure's order.", "Polar modes are given at their transverse frequencies, with only the Raman area that is scattered within about 15 cm⁻¹ of those. Their longitudinal and oblique waves scatter at other frequencies, up to 980 cm⁻¹, and are left out of the lines, the total and the shares.", "Its harmonic spectrum, by frozen waves, has a mode of 62i cm⁻¹ at M, so the crystal may distort at 0 K, and all of this is for the undistorted structure.", "The remaining notes are on the crystal's structure and ground state.", "The crystal's relaxation began in space group C2 with 14 atoms in the primitive cell, and ended within 0.03 Å of the higher symmetry of space group P6_322."]}, "run_times": {"this_property": ["r²SCAN DFPT Γ-point phonons, permittivity and Born charges with their ground state (14 atoms, 50 k-points, further k-points of its own for the field's response): 41 s on 16 vCPUs (AMD EPYC).", "r²SCAN DFPT Raman tensors and χ⁽²⁾ with their ground state (14 atoms, 18 k-points, 48-point k-mesh for the density and further k-points of its own for the field's response): 38 s on 16 vCPUs (AMD EPYC).", "Together these used 21 vCPU-minutes."]}}